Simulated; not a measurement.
{"formula": "Fe2TcBr8", "space_group": "C2/m", "property": "Bader charges", "method": {"name": "r²SCAN+U+rVV10 (U = 2.5 eV on Fe), with Bader's analysis of the density", "program": "our DFT code", "known_error": "In our tests on over 100 crystals, our DFT code's and VASP's mean charges of an element differed by 0.01 e in the median, and by about 0.3 e at most, in perchlorates, where our DFT code's match a calculation with all the electrons."}, "notes": ["Sites are numbered by element in the order of the structure's list, and are given only where an element's atoms differ by 0.05 e or more.", "A Bader charge is not an oxidation state: in a salt it's usually smaller, and in an alloy it also counts how the atoms share the space.", "Our own script averages the atoms' charges, and gives any maximum of the density on a bond between two like atoms of a non-metal or metalloid to those atoms.", "The remaining notes are on the crystal's structure and ground state.", "r²SCAN+U+rVV10 can choose the wrong magnetic order, or give one to a crystal that really has none."], "caution": "The crystal's structure or ground state is in some doubt; see the notes after the results.", "structure": {"cell": {"a": 13.624, "b": 7.518, "c": 6.32, "beta": 89.4}, "sites": [["Fe", "4i", 0.1663, 0, 0.5832], ["Tc", "2a", 0, 0, 0], ["Br", "4i", 0.1628, 0, 0.1904], ["Br", "4i", 0.3312, 0, 0.6802], ["Br", "8j", 0.0665, 0.2405, 0.7587]], "relaxed_in": "r²SCAN+U+rVV10 (U = 2.5 eV on Fe)", "starting_structure": "a calculated one from the Alexandria database"}, "values": {"mean_charges_e": {"Fe": 1.2, "Tc": 1.39, "Br": -0.47}, "charges_of_unlike_sites_e": {"Br1": -0.45, "Br2": -0.58, "Br3": -0.43}, "mean_basin_volumes_Å3": {"Fe": 14.1, "Tc": 13.9, "Br": 35.1}}, "ground_state": {"method": "r²SCAN+U+rVV10", "program": "our DFT code", "energy_above_hull_meV_per_atom": 92, "magnetic_order": "antiferromagnetic"}, "notes_on_the_results": {"notes": ["The remaining notes are on the crystal's structure and ground state.", "The crystal's relaxation moved far from the starting structure.", "The crystal has moments on Tc, which has no U, and in our tests on such compounds the gap in r²SCAN+U+rVV10 was typically a third of HSE06's."]}, "run_times": {"this_property": ["Our DFT code, r²SCAN+U+rVV10 single point with Bader charges (22 atoms, 72 k-points, spin-polarised): 2.5 min on 16 vCPUs (Intel Xeon)."]}}